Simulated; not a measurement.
{"formula": "HfAu3", "space_group": "I4/mmm", "property": "orbital make-up of the electronic states", "method": {"name": "r²SCAN, with Löwdin's projections of the states", "program": "our DFT code", "known_error": "In our tests on 61 crystals, our DFT code and VASP agreed within 0.05 eV on a centre and 1 point on a share nine times in ten, but another choice of orbitals often changes a share by 10 to 60% of itself, and typically moves a centre by 0.1 eV, or by 0.3 for an early metal's d and 0.7 for a metal's p."}, "notes": ["Our DFT code projects the states on free atoms' orbitals, made orthogonal by Löwdin's method, and our own script averages over energy, so counts and shares are approximate.", "A shell's centre is the mean energy of the middle 80% of its filled states, over all its element's atoms, and its marks are the means around their 10% and 90% points. Its count includes its share of the bonds, so a formally empty shell has one too.", "Energies are from the Fermi level, and states are counted down to −12 eV, or −17 for Hf 5d. A shell may have gaps between its marks, so its centre is a mean and needn't be a level. Weight in a distant band can pull a mark far out, and the centre too.", "Densities of states are of both spins, and are converged to about 5%, except beside narrow peaks and in dips. Those at the Fermi level are averaged over about 0.1 eV, so beside a steep edge they take in its tail.", "The rest of the states lies in shells that aren't named, such as most elements' outer s, or in no orbital, as between the atoms. Most metals' empty p shells aren't projected on, so their neighbours' counts and shares take in part of that weight.", "These states are calculated without spin–orbit coupling, which would split Au 5d and Hf 5d."], "values": {"filled_shells": {"Hf 5d": {"electrons_per_atom": 3.1, "centre_eV": -3.26, "lower_mark_eV": -7.0, "upper_mark_eV": -0.4}, "Au 5d": {"electrons_per_atom": 9.6, "centre_eV": -5.12, "lower_mark_eV": -6.8, "upper_mark_eV": -3.3}}, "states_at_the_fermi_level_per_eV_per_atom": 0.43, "mean_states_per_eV_per_atom_in_ranges_from_the_fermi_level": {"−1.5 to 0 eV": 0.43, "−0.3 to 0 eV": 0.4, "0 to 0.3 eV": 0.51, "0 to 1.5 eV": 0.4}, "shares_at_the_fermi_level_percent": {"Hf 5d": 57, "Au 5d": 15, "the rest": 28}, "states_at_the_fermi_level_per_eV_per_atom_of_its_element": {"Hf 5d": 0.98, "Au 5d": 0.086}}, "structure": {"cell": {"a": 4.323, "c": 7.722}, "sites": [["Hf", "2a", 0, 0, 0], ["Au", "2b", 0, 0, 0.5], ["Au", "4d", 0, 0.5, 0.25]], "relaxed_in": "r²SCAN", "starting_structure": "a calculated one from the Alexandria database"}, "ground_state": {"method": "r²SCAN", "program": "our DFT code", "energy_above_hull_meV_per_atom": 57, "magnetic_order": "none"}, "notes_on_the_results": {"notes": ["Within 1.5 eV of the Fermi level the density of states, per eV and atom and averaged over about 0.1 eV, is highest (0.60) at the upper end of that range. Within 1.5 eV of the Fermi level it is lowest (0.27) at +1.00 eV.", "The remaining notes are on the crystal's structure and ground state.", "The crystal lies 57 meV per atom above another structure of this formula, one from the Materials Project in space group Pmmn."]}, "run_times": {"this_property": ["Our DFT code, r²SCAN single point with density of states (4 atoms, 10×10×10 k-mesh, 17×17×17 k-mesh for the density of states): 27 s on 4 vCPUs (AMD EPYC)."]}}